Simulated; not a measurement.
{"formula": "Ba6Mg5In", "space_group": "Immm", "property": "plasma frequency and Fermi velocity", "method": {"name": "r²SCAN", "program": "The DFT code and BoltzTraP2 26.3.1", "known_error": "In our tests on 28 metals, its plasma frequencies missed the measured ones by 13% in the median and were mostly too high, most of all in the magnets Fe and FeSn, at 1.7 and 2.6 times the measured."}, "notes": ["BoltzTraP2 interpolated the bands from 4063 irreducible k-points. The sums over the Fermi surface are at 300 K, without spin–orbit coupling. The plasma frequency is Drude's, unscreened. All electrons are taken to have one mean free path λ, which isn't calculated. Correlations that make electrons heavier are left out."], "values": {"plasma_frequency_eV": 2.8, "rms_fermi_velocity_1e5_m_per_s": 3.99, "resistivity_times_mean_free_path_1e-16_ohm_m2": 26.7, "lowest_plasma_frequency_eV": 2.49, "highest_plasma_frequency_eV": 2.97, "resistivity_times_mean_free_path_along_best_axis_1e-16_ohm_m2": 24.7, "resistivity_times_mean_free_path_along_worst_axis_1e-16_ohm_m2": 31.0}, "structure": {"cell": {"a": 6.152, "b": 8.705, "c": 18.477}, "sites": [["Ba", "4g", 0, 0.2591, 0], ["Ba", "8l", 0, 0.2449, 0.3368], ["Mg", "2b", 0, 0.5, 0.5], ["Mg", "4i", 0, 0, 0.1664], ["Mg", "4j", 0.5, 0, 0.3278], ["In", "2c", 0.5, 0.5, 0]], "relaxed_in": "r²SCAN", "starting_structure": "a calculated one from the Alexandria database"}, "ground_state": {"method": "r²SCAN", "program": "dft", "energy_above_hull_meV_per_atom": 40, "magnetic_order": "none"}, "notes_on_the_results": {"notes": ["The plasma frequency is 2.97 eV along c, 2.91 along a and 2.49 along b, with a root mean square of 2.80. On their own k-mesh, these sums have 0.78 states per eV and atom at the Fermi level.", "The resistivity times λ is 24.7 × 10⁻¹⁶ Ω m² along c, 25.4 along a and 31.0 along b, with a harmonic mean of 26.7."]}, "run_times": {"this_property": ["r²SCAN single point with band energies, 12 runs (12 atoms, 120 k-points): from 8 s (bands at 31 k-points) to 1.9 min (bands at 2,031 k-points) on 16 vCPUs (AMD EPYC), summing to 8.7 min.", "BoltzTraP2, band interpolation and Boltzmann transport, 5 runs (12 atoms, 8 bands): from 3 s (31 irreducible k-points) to 13 s (1,331 irreducible k-points) on 4 vCPUs (AMD EPYC), summing to 28 s.", "BoltzTraP2, band interpolation and Boltzmann transport (12 atoms, 8 bands, 4,063 irreducible k-points): 1.7 min on 32 vCPUs (AMD EPYC).", "Together these used 3.2 vCPU-hours."]}}